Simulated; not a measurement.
{"formula": "Co3Ru", "space_group": "I4/mmm", "property": "magnetocrystalline anisotropy and orbital moments", "method": {"name": "r²SCAN with spin–orbit coupling, in the projected form, by second variation, summed by tetrahedra", "program": "dft", "known_error": "On 20 ferromagnetic metals in our tests, given their measured structures and orders, it had the measured easy direction for 16 and the anisotropy constant within a factor of two for 10, but another order can reverse its sign. r²SCAN has no unique form for spins that can tilt. On 60 random magnets with small cells, in the DFT code but with smearing, older PAW data and coarser k-meshes, the spin–orbit part in its multicollinear form, which we trust less, differed from the projected form's by a median of 21%, and had the other sign for 6. In the projected form, second variation came within 10% of self-consistent runs for 56 of the 58 of those that had both."}, "notes": ["The anisotropy is for 0 K, and includes the dipolar energy. We haven't tested the orbital moments against measurements.", "An element's sites are numbered as they come in the structure.", "The remaining notes are on the crystal's structure and ground state.", "r²SCAN puts the magnetic metals Cr, Fe and Co too low in energy beside many of their compounds, so one that has been made can seem unstable, most of all where that element is among its competing phases.", "r²SCAN can give a metal moments that are too large, or that the real one lacks, and can choose the wrong order."], "caution": "Some of these results are doubtful; see the notes after them.", "structure": {"cell": {"a": 3.637, "c": 7.188}, "sites": [["Co", "2a", 0, 0, 0], ["Co", "4d", 0, 0.5, 0.25], ["Ru", "2b", 0, 0, 0.5]], "relaxed_in": "r²SCAN", "starting_structure": "a calculated one from the Open Quantum Materials Database"}, "values": {"anisotropy_constant_MJ_per_m3": -0.21, "anisotropy_energy_meV_per_magnetic_atom": -0.016, "easy_plane_at_right_angles_to": "c", "direction_is_clear_of_the_k_point_error": true, "field_that_turns_it_out_of_the_plane_T": 0.3, "spin_magnetisation_T": 1.75, "orbital_moments_μB": {"spins along c": {"Co1": 0.089, "Co2": 0.088, "Ru": 0.037}, "spins along a": {"Co1": 0.086, "Co2": 0.085, "Ru": 0.04}}}, "ground_state": {"method": "r²SCAN", "program": "dft", "energy_above_hull_meV_per_atom": 139, "magnetic_order": "ferromagnetic"}, "notes_on_the_results": {"notes": ["Spin–orbit coupling is added to the collinear state by second variation. In r²SCAN the spin moments within atomic spheres are Co1 2.05, Co2 2.04, Ru 1.30 μB. The magnetic atoms are taken to be those of Co1, Co2 and Ru.", "The spins lie in the plane at right angles to c. Along c they cost 0.0157 meV per magnetic atom more, so K = −0.212 MJ/m³, to within about 0.071 from the k-points and how they are summed.", "In meV per magnetic atom, the energy along a less that along c is made of −0.0185 from spin–orbit coupling in second variation with smearing, +0.0028 from removing the smearing and +0.0000 from the dipolar fields between the atoms (without a sample's shape). Half the change in each element's spin–orbit energy is Co −0.0753, Ru +0.0610. That splits what two elements cause together equally between them, and would add up to the first part if second order were exact.", "Orbital moments are means over a site's atoms, projected on orthogonalised (Löwdin) atomic orbitals, in second variation, and positive where parallel to the atom's spin.", "As a magnet it has no easy axis, and so no magnetic hardness.", "The elements' parts nearly cancel, so second variation may be far off a self-consistent result.", "The dipolar part is summed over the spin density of the run without spin–orbit coupling. It leaves out each atom's field on itself, taking an atom to be all the points that lie nearest to it.", "In its projected form, r²SCAN sees the spin density only along the direction that is being tested, so a tilt of the spins away from that direction has no exchange field.", "The finest k-mesh has 6,912 points. The directions' energies are summed on it by tetrahedra, which have no smearing but converge more slowly with the k-mesh. The density, the spin and orbital moments and the elements' shares have a Gaussian smearing of 0.1 eV. The PAW data and the cutoff, of 561 eV, are the defaults of the DFT code.", "The remaining notes are on the crystal's structure and ground state.", "Learned potentials relaxed some other structures of this formula and put them higher, and DFT didn't calculate them, so one may still be lower.", "The ground state leaves out spin–orbit coupling, which is strong on Ru, and can change or remove the moments, and with them the order and any gap."]}, "run_times": {"this_property": ["r²SCAN single point (4 atoms, 864 k-points, spin-polarised): 10 s on 4 vCPUs (Intel Xeon).", "NumPy and SciPy, dipolar sum over the spin density: 2 s on 4 vCPUs (Intel Xeon).", "r²SCAN single point with force-theorem magnetic anisotropy, continued from the converged state (4 atoms, 864 k-points, 6,912-point k-mesh for the non-self-consistent bands, spin-polarised): 89 s on 4 vCPUs (Intel Xeon).", "Together these used 6.7 vCPU-minutes."]}}